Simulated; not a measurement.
{"formula": "BiGaTeO6", "space_group": "P312", "property": "point defect", "of": {"defect": "Pb on Bi's site"}, "method": {"name": "HSE06 supercell at one k-point, with the atoms held where r²SCAN left them after a search in PBEsol, and corrected for its size", "program": "VASP 6.6.1, with our DFT code for the band gap and the permittivities, and pydefect 0.10.1 for the correction", "known_error": "Only two deep acceptors' levels were checked, which were 0.06 and 0.13 eV deeper than measured."}, "notes": ["Charges from +1 to −1 were calculated, in a supercell of 72 atoms whose images lie 10.0 Å apart. There, at one mean-value k-point, away from Γ, VASP relaxed eight defect structures with PBEsol, and then, with r²SCAN, the best at each charge that the defect held. A relaxation stops, often at its first step in the second functional, once it is predicted to gain under 4 meV more in the first or 8 meV in the second, and that gain is counted. One that runs out of steps may have up to 50 meV left. The size correction (after Kumagai and Oba) uses a static permittivity of 22 to 29 by axis.", "Spin–orbit coupling is left out, and could move a level in the 6p shell of Pb by half an eV or more, though hardly one in its 6s shell.", "Only the nearest neighbours are listed, so longer bonds may be left out.", "The remaining notes are on the crystal's structure and ground state.", "With spin–orbit coupling a gap in r²SCAN is usually too narrow, so it needn't be nearer the real one than the gap without."], "caution": "Some of these results are doubtful; see the notes after them.", "values": {"host_band_gap_eV": 3.58, "stable_charges": [1, 0, -1], "transition_levels": [{"charges": "+1/0", "above_valence_band_eV": 0.69, "below_conduction_band_eV": 2.9}, {"charges": "0/-1", "above_valence_band_eV": 0.84, "below_conduction_band_eV": 2.74}]}, "structure": {"cell": {"a": 5.163, "c": 5.01}, "sites": [["Bi", "1a", 0, 0, 0], ["Ga", "1d", "1/3", "2/3", 0.5], ["Te", "1f", "2/3", "1/3", 0.5], ["O", "6l", 0.3741, 0.0073, 0.2854]], "relaxed_in": "r²SCAN", "starting_structure": "a calculated one from the Open Quantum Materials Database"}, "ground_state": {"method": "r²SCAN", "program": "our DFT code", "energy_above_hull_meV_per_atom": 0, "magnetic_order": "none"}, "notes_on_the_results": {"notes": ["VASP then ran HSE06 on three of the defect's structures and on the perfect cell, with the atoms held. Those are the states that were stable in r²SCAN or might become so, and the hybrid hasn't tested any other charge. The valence-band top is the perfect cell's highest level, moved by r²SCAN's step from its k-point to the true top, and the gap of 3.6 eV is HSE06's by our DFT code. These values leave out spin–orbit coupling, which narrows the ground state's gap by 0.53 eV.", "As the Fermi level rises through the gap, the defect's charge goes from +1 to 0, then −1. (+1/0) lies 0.69 eV above the valence-band top and 2.90 eV below the conduction-band bottom. (0/−1) lies 0.84 eV above the valence-band top and 2.74 eV below the conduction-band bottom.", "Counting from the valence-band top, the study from r²SCAN's energies, in the same gap, has (+1/0) at 0.78 eV; (0/−1) at 1.01 eV.", "At a charge of −1, it has 6 O at 2.47 Å, where Bi had 6 O at 2.39 Å. At a charge of 0, with one unpaired electron, it has 6 O at 2.39 Å, where Bi had 6 O at 2.39 Å. At a charge of +1, it has 6 O at 2.31 Å, where Bi had 6 O at 2.39 Å.", "The charge 0 is stable by only 0.08 eV, which is within this method's error, so it may not be stable at all. In such a compound of Bi, HSE06's gap may be too wide as well as too narrow, and the levels' depths err with it.", "The remaining notes are on the crystal's structure and ground state.", "Without spin–orbit coupling, a wide gap in r²SCAN of an oxide of Bi is typically within about 10% of the measured edge of absorption."]}, "run_times": {"this_property": ["Our DFT code, r²SCAN single point (9 atoms, 96 k-points): 7 s on 4 vCPUs (AMD EPYC).", "Our DFT code, HSE06 single point with band energies (9 atoms, 96 k-points, bands at 3 k-points): 39 s on 16 vCPUs (AMD EPYC).", "Our DFT code, r²SCAN single point with band energies (9 atoms, 6×6×6 k-mesh, bands at 4 k-points): 10 s on 4 vCPUs (AMD EPYC).", "Our DFT code, r²SCAN DFPT Γ-point phonons, permittivity and Born charges with their ground state (9 atoms, 96 k-points, further k-points of its own for the field's response): 17 s on 16 vCPUs (AMD EPYC).", "pydefect, finite-size charge corrections, 11 runs: 2 to 3 s each on 4 vCPUs, summing to 29 s.", "Its runs, timed or not, include those on the perfect crystal, and the semilocal search for the defect's structures."]}}